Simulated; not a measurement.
{"formula": "YScO3", "space_group": "Ibca", "property": "phonon spectrum", "method": {"name": "harmonic phonons by finite displacements in r²SCAN", "program": "The DFT code for the forces and phonopy 4.13 for the interpolation, with our own scripts for the force constants and sums", "known_error": "In our tests of r²SCAN on insulators without moments, the highest optical frequency at Γ, without any longitudinal shift, was typically 1.3% from the measured one (91 crystals) and the entropy at 298 K 1.2% (62), with nine in ten within about 6 and 4%, but one soft polar mode was 30% too low."}, "notes": ["The force constants are from frozen waves at 5 distinct wavevectors, on a superlattice that is at least 17 Å across.", "The LO–TO splitting is from Born charges and ε∞ found by perturbation theory with r²SCAN.", "The optical frequencies at Γ are without the shift of the longitudinal modes.", "The sums over the modes are given whether or not the crystal survives to each temperature, and leave out anharmonicity and thermal expansion.", "An instability between the calculated wavevectors could be missed, as could a weak one to a uniform strain.", "The Debye temperature is that of a Debye spectrum with the same mean frequency, and can lie far from the usual one, which rests on the sound waves.", "The dispersion's lines are in the reciprocal axes of the conventional cell, and run from Γ up to the wave that doubles the primitive cell. A point with * is interpolated, which is least sure for the lowest branches, and can make a real mode imaginary. At ζ = 0 the longitudinal modes have their shift for that direction. Only the lowest and the highest modes are listed, and … stands for the rest.", "Wavevectors q are in the reciprocal axes of the conventional cell.", "The remaining notes are on the crystal's structure and ground state.", "The gap in r²SCAN is typically 20 to 30% too narrow, by our tests."], "caution": "The crystal's structure or ground state is in some doubt; see the notes after the results.", "structure": {"cell": {"a": 10.187, "b": 10.213, "c": 10.293}, "sites": [["Y", "8d", 0.25, 0.0322, 0], ["Y", "8e", 0, 0.25, 0.0361], ["Sc", "8b", 0.25, 0.25, 0.25], ["Sc", "8c", 0.4626, 0, 0.25], ["O", "16f", 0.1098, 0.1505, 0.8744], ["O", "16f", 0.1163, 0.1082, 0.1616], ["O", "16f", 0.1577, 0.1224, 0.6182]], "relaxed_in": "r²SCAN", "starting_structure": "an ordered model of a disordered alloy, made by putting other elements into a structure from the Materials Project or the Crystallography Open Database and relaxing it with the learned potential PET-OMat"}, "values": {"has_imaginary_modes": false, "highest_frequency_cm-1": 679, "optical_frequencies_at_gamma_cm-1": [126, 127, 127, 138, 139, 146, 148, 151, 157, 159, 164, 167, 172, 173, 175, 177, 177, 185, 194, 195, 195, 196, 206, 209, 221, 225, 234, 236, 239, 243, 246, 249, 250, 252, 259, 263, 268, 274, 275, 283, 285, 285, 285, 292, 294, 296, 296, 301, 311, 314, 317, 318, 318, 321, 328, 328, 333, 339, 339, 340, 340, 349, 356, 356, 364, 365, 366, 369, 371, 376, 377, 381, 383, 386, 389, 389, 398, 405, 406, 409, 410, 419, 424, 428, 432, 444, 445, 448, 451, 455, 455, 457, 459, 460, 464, 468, 486, 492, 503, 507, 519, 529, 535, 549, 553, 558, 570, 582, 594, 594, 601, 609, 615, 621, 628, 631, 639], "highest_longitudinal_frequency_at_gamma_cm-1": 679, "frequencies_at_zone_boundary_cm-1": {"q = (1/2, 1/2, 0)": [82, 82, 94, 94, 114, 114, 132, 132, 147, 147, 153, 153, 157, 157, 166, 166, 172, 172, 181, 181, 188, 188, 191, 191, 195, 195, 201, 201, 225, 225, 231, 231, 249, 249, 259, 259, 259, 259, 266, 266, 271, 271, 283, 283, 289, 289, 299, 299, 305, 305, 310, 310, 318, 318, 321, 321, 325, 325, 330, 330, 339, 339, 345, 345, 350, 350, 354, 354, 362, 362, 365, 365, 382, 382, 389, 389, 396, 396, 402, 402, 405, 405, 416, 416, 418, 418, 435, 435, 439, 439, 443, 443, 459, 459, 466, 466, 477, 477, 485, 485, 504, 504, 518, 518, 545, 545, 562, 562, 580, 580, 591, 591, 593, 593, 619, 619, 632, 632, 654, 654], "q = (1/2, 0, 1/2)": [83, 83, 95, 95, 117, 117, 134, 134, 140, 140, 145, 145, 156, 156, 169, 169, 170, 170, 184, 184, 193, 193, 196, 196, 205, 205, 209, 209, 213, 213, 224, 224, 242, 242, 245, 245, 264, 264, 270, 270, 274, 274, 277, 277, 292, 292, 299, 299, 304, 304, 313, 313, 317, 317, 326, 326, 327, 327, 331, 331, 335, 335, 341, 341, 351, 351, 354, 354, 363, 363, 373, 373, 375, 375, 386, 386, 393, 393, 401, 401, 414, 414, 415, 415, 419, 419, 422, 422, 436, 436, 456, 456, 462, 462, 464, 464, 477, 477, 488, 488, 492, 492, 520, 520, 552, 552, 562, 562, 571, 571, 597, 597, 602, 602, 613, 613, 640, 640, 644, 644], "q = (0, 1/2, 1/2)": [83, 83, 94, 94, 116, 116, 135, 135, 143, 143, 148, 148, 156, 156, 163, 163, 175, 175, 179, 179, 190, 190, 199, 199, 201, 201, 202, 202, 221, 221, 228, 228, 247, 247, 256, 256, 260, 260, 267, 267, 272, 272, 283, 283, 287, 287, 301, 301, 305, 305, 312, 312, 314, 314, 319, 319, 326, 326, 331, 331, 340, 340, 342, 342, 352, 352, 359, 359, 369, 369, 372, 372, 376, 376, 382, 382, 392, 392, 393, 393, 396, 396, 411, 411, 433, 433, 438, 438, 442, 442, 448, 448, 457, 457, 462, 462, 477, 477, 488, 488, 504, 504, 513, 513, 551, 551, 560, 560, 583, 583, 584, 584, 602, 602, 609, 609, 635, 635, 656, 656], "q = (0, 0, 1)": [94, 104, 107, 116, 119, 121, 124, 133, 136, 137, 138, 140, 140, 146, 152, 164, 170, 173, 175, 178, 181, 191, 194, 197, 201, 206, 209, 219, 226, 232, 238, 243, 245, 245, 254, 254, 255, 256, 265, 266, 268, 274, 277, 278, 285, 289, 293, 298, 298, 301, 303, 306, 316, 317, 319, 322, 324, 325, 328, 331, 332, 338, 340, 349, 349, 352, 354, 354, 360, 361, 362, 375, 376, 378, 381, 382, 385, 387, 393, 395, 401, 402, 411, 414, 425, 428, 434, 436, 443, 444, 448, 455, 462, 464, 470, 483, 484, 484, 485, 486, 486, 505, 512, 529, 530, 530, 547, 573, 580, 584, 585, 591, 600, 608, 617, 634, 636, 638, 644, 663]}, "dispersion_cm-1": {"(ζ, 0, 0)": {"ζ = 0": [0, 0, 0, 126, 127, 127, 138, 139, 146, 148, 151, 157, 159, 164, 167, 173, 173, 175, "…", 621, 628, 631, 639, 650], "ζ = 1/2*": [66, 68, 115, 117, 119, 120, 121, 132, 138, 143, 143, 151, 151, 152, 163, "…", 627, 629, 640, 643, 651], "ζ = 1": [94, 104, 107, 116, 119, 121, 124, 133, 136, 137, 138, 140, 140, 146, 152, 164, "…", 634, 636, 638, 644, 663]}, "(0, ζ, 0)": {"ζ = 0": [0, 0, 0, 126, 127, 127, 138, 139, 146, 148, 151, 157, 159, 164, 167, 172, 173, 175, "…", 621, 628, 631, 639, 679], "ζ = 1/2*": [66, 67, 116, 116, 118, 122, 126, 130, 136, 142, 143, 146, 151, 152, 163, "…", 625, 630, 635, 644, 672], "ζ = 1": [94, 104, 107, 116, 119, 121, 124, 133, 136, 137, 138, 140, 140, 146, 152, 164, "…", 634, 636, 638, 644, 663]}, "(0, 0, ζ)": {"ζ = 0": [0, 0, 0, 126, 127, 127, 138, 139, 146, 148, 151, 157, 159, 167, 167, 172, 174, 175, "…", 621, 628, 631, 639, 660], "ζ = 1/2*": [62, 66, 118, 118, 122, 122, 130, 131, 135, 140, 144, 145, 156, 156, 160, "…", 623, 626, 638, 652, 654], "ζ = 1": [94, 104, 107, 116, 119, 121, 124, 133, 136, 137, 138, 140, 140, 146, 152, 164, "…", 634, 636, 638, 644, 663]}}, "density_of_states": {"bin_width_cm-1": 40, "percent_of_modes": [0, 1, 4, 6, 10, 6, 8, 10, 11, 10, 8, 7, 5, 3, 5, 4, 2]}, "mean_frequency_cm-1": 344, "mean_frequency_by_element_cm-1": {"Y": 208, "Sc": 270, "O": 414}, "debye_temperature_of_the_mean_frequency_K": 660, "widest_gap_cm-1": 0, "zero_point_energy_meV_per_atom": 63.9, "vibrational_free_energy_meV_per_atom": {"50 K": 64, "100 K": 63, "200 K": 56, "298 K": 41, "600 K": -42, "1000 K": -207}, "vibrational_entropy_J_per_K_mol_atoms": {"50 K": 0.6, "100 K": 3.3, "200 K": 11.0, "298 K": 18.0, "600 K": 33.3, "1000 K": 45.5}, "isochoric_heat_capacity_J_per_K_mol_atoms": {"50 K": 1.7, "100 K": 6.8, "200 K": 15.4, "298 K": 19.6, "600 K": 23.4, "1000 K": 24.4}, "isochoric_specific_heat_at_298_K_J_per_g_K": 0.538, "mean_on_site_force_constant_N_per_m": {"Y": 281, "Sc": 224, "O": 176}, "rms_displacement_along_one_axis_at_298_K_Å": {"Y": 0.061, "Sc": 0.065, "O": 0.073}, "rms_displacement_along_one_axis_at_0_K_Å": {"Y": 0.034, "Sc": 0.041, "O": 0.054}, "rms_displacement_by_axis_at_298_K_Å": {"Y": {"a": 0.061, "b": 0.06, "c": 0.062}, "Sc": {"a": 0.067, "b": 0.066, "c": 0.063}, "O": {"a": 0.074, "b": 0.074, "c": 0.073}}}, "ground_state": {"method": "r²SCAN", "program": "dft", "energy_above_hull_meV_per_atom": 38, "magnetic_order": "none"}, "notes_on_the_results": {"notes": ["The zone's boundary is listed only where a wave doubles the cell. The softest mode there has 58% of its kinetic energy on Y, 21% on O and 21% on Sc. Y moves furthest.", "The spectrum has no gap wider than 6 cm⁻¹.", "The remaining notes are on the crystal's structure and ground state.", "Another structure of this formula, one from the Materials Project in space group Pnma, lies 23 meV per atom below the crystal."]}, "run_times": {"this_property": ["r²SCAN single point (40 atoms, 32 k-points): 36 s on 4 vCPUs (AMD EPYC).", "r²SCAN single point, 142 runs: from 15 s (40 atoms, 32 k-points) to 80 s (80 atoms, 16 k-points) on 16 vCPUs, summing to 1.7 h.", "r²SCAN DFPT permittivity and Born charges with their ground state (40 atoms, 3×3×3 k-mesh, further k-points of its own for the field's response): 41 s on 16 vCPUs (AMD EPYC).", "phonopy, phonon spectrum and thermal properties from given force constants (40 atoms): 13 s on 4 vCPUs (AMD EPYC).", "phonopy, phonon density of states from given force constants (40 atoms): 4 s on 4 vCPUs (AMD EPYC).", "phonopy, phonon dispersion from given force constants (40 atoms): 2 s on 4 vCPUs (AMD EPYC).", "Together these used 28 vCPU-hours."]}}